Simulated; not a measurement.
{"formula": "K6BrF5", "space_group": "C2/m", "property": "refractive index and optical absorption", "method": {"name": "r²SCAN by independent particles, moved to HSE06's gap, without excitons, local fields, phonons or spin–orbit coupling", "program": "dft", "known_error": "In our tests on 54 crystals with direct gaps over 1.2 eV, it missed the refractive index measured below the gap by 3% on average, while Abbe numbers were about a quarter too high, and absorption near the edge was often only half the measured."}, "notes": ["The onsets rest on HSE06's gap, which is too narrow in such halides, and leave out excitons, which lower a real edge and so take back part of that error. In our tests on five, that gap lay from 1.5 eV under the measured edge of absorption to 0.3 above it.", "The remaining notes are on the crystal's structure and ground state.", "The gap of a halide in r²SCAN is typically 25 to 35% too narrow, by our tests."], "caution": "Some of these results are doubtful; see the notes after them.", "structure": {"cell": {"a": 6.871, "b": 11.816, "c": 6.814, "beta": 110.07}, "sites": [["K", "4i", 0.2701, 0, 0.7207], ["K", "8j", 0.2208, 0.3137, 0.7427], ["Br", "2a", 0, 0, 0], ["F", "2d", 0, 0.5, 0.5], ["F", "4g", 0, 0.3312, 0], ["F", "4h", 0, 0.1623, 0.5]], "relaxed_in": "r²SCAN", "starting_structure": "a calculated one from the Alexandria database"}, "values": {"refractive_index_at_long_wavelengths": 1.45, "electronic_permittivity": 2.11, "refractive_index_at_589_nm": 1.46, "birefringence_at_long_wavelengths": 0.002, "birefringence_at_589_nm": 0.003, "abbe_number": 65, "onset_of_direct_absorption_at_1_per_μm_eV": 6.64, "onset_above_band_gap_eV": 0.1, "onset_of_direct_absorption_at_10_per_μm_eV": 7.95, "direct_absorption_at_589_nm_per_μm": 0, "efficiency_of_an_ideal_solar_cell_0.5_μm_thick_by_direct_absorption_percent": 0.0}, "ground_state": {"method": "r²SCAN", "program": "dft", "energy_above_hull_meV_per_atom": 63, "magnetic_order": "none"}, "notes_on_the_results": {"notes": ["Every transition is moved up by 0.80 eV, which makes the least direct gap 6.54 eV, as in HSE06. That is also its band gap.", "The transition across r²SCAN's least direct gap, at Γ, is weak: its Kane energy 2|p|²/m is 0.88 eV, as a mean over polarisations. The first transition at that point whose mean Kane energy is 1 eV or more lies 0.10 eV higher.", "Some polarisation reaches 1 per μm at 6.57 eV, and at 6.66 eV all of them do, a spread of 0.09 eV. The first polarisation lies perpendicular to the ab plane and the last along b, 90° apart.", "Up to 14 eV, the mean ε₂, smoothed by 0.1 eV, has peaks of 2.3 at 9.6 eV and 3.1 at 12.4 eV.", "Spin–orbit coupling, which is left out, narrows the least direct gap by 0.11 eV, and may move the onsets by as much."]}, "run_times": {"this_property": ["HSE06 single point with band energies (12 atoms, 3×3×3 k-mesh, bands at 5 k-points): 8 s on 16 vCPUs (AMD EPYC).", "r²SCAN single point with independent-particle optics (12 atoms, 4×4×4 k-mesh, 102 bands, k·p interpolation between the k-points): 71 s on 4 vCPUs (Intel Xeon).", "r²SCAN single point with independent-particle optics (12 atoms, 4×4×4 k-mesh, 1 k-point for the optics, 32 empty bands): 19 s on 4 vCPUs (Intel Xeon).", "Together these used 8.1 vCPU-minutes."]}}